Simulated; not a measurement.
{"formula": "TlAlF4", "space_group": "I4/mcm", "property": "dielectric response", "method": {"name": "r²SCAN perturbation theory, at 0 K", "program": "dft", "known_error": "In our tests against measurements, in r²SCAN, electronic permittivities of main-group and closed-shell compounds were typically 4% too high (65 crystals)."}, "notes": ["The indices and the reflectance, at normal incidence, hold well below the gap and above the vibrations, and the polarisability is by Clausius and Mossotti's relation. A single permittivity is a mean over directions, and the single index and the reflectance follow from the mean electronic permittivity. The principal indices are listed lowest first, and the birefringence is their spread.", "Tensors have x along a and y in the plane of a and b, and a Born tensor is that of the atom at its site's listed position, with a row for each direction of the field. An element's sites are numbered in the structure's order.", "The listed frequencies are harmonic, at Γ and transverse, with each degenerate set given once, and a negative one is imaginary. Stability away from Γ wasn't calculated.", "The values leave out spin–orbit coupling.", "The remaining notes are on the crystal's structure and ground state.", "Without spin–orbit coupling, the gap in r²SCAN of a halide of Tl or Pb is typically about 10% too narrow.", "With spin–orbit coupling a gap in r²SCAN is usually too narrow, so it needn't be nearer the real one than the gap without."], "values": {"static_permittivity": null, "electronic_permittivity": 2.75, "ionic_permittivity": null, "refractive_index": 1.66, "principal_refractive_indices": [1.582, 1.693, 1.693], "birefringence": 0.111, "reflectance_below_the_gap": 0.061, "electronic_polarisability_Å3_per_formula_unit": 7.24, "static_permittivity_tensor": null, "electronic_permittivity_tensor": [[2.87, 0, 0], [0, 2.87, 0], [0, 0, 2.5]], "born_charges_e": [{"site": "Tl", "mean": 1.75, "tensor": [[1.92, 0, 0], [0, 1.92, 0], [0, 0, 1.4]]}, {"site": "Al", "mean": 3.12, "tensor": [[2.96, -0.06, 0], [0.06, 2.96, 0], [0, 0, 3.45]]}, {"site": "F1", "mean": -1.32, "tensor": [[-1.26, 0.01, 0], [-0.01, -1.26, 0], [0, 0, -1.45]]}, {"site": "F2", "mean": -1.11, "tensor": [[-1.19, 0.44, 0], [0.44, -1.19, 0], [0, 0, -0.97]]}], "infrared_active_frequencies_cm-1": [36, 73, 196, 237, 332, 394, 530, 595, 639], "permittivity_that_each_adds": null, "other_optical_frequencies_cm-1": [-55, 18, 61, 141, 228, 244, 288, 335, 361, 407, 451, 521, 644, 656], "highest_polar_longitudinal_frequency_cm-1": 757}, "structure": {"cell": {"a": 5.094, "c": 12.707}, "sites": [["Tl", "4b", 0, 0.5, 0.25], ["Al", "4c", 0, 0, 0], ["F", "8f", 0, 0, 0.1394], ["F", "8h", 0.2052, 0.7052, 0]], "relaxed_in": "r²SCAN", "starting_structure": "a calculated one from the Materials Project"}, "ground_state": {"method": "r²SCAN", "program": "dft", "energy_above_hull_meV_per_atom": 0, "magnetic_order": "none"}, "notes_on_the_results": {"notes": ["The static permittivity is too unsure to count as a result. A vibration at Γ is imaginary, at 55i cm⁻¹, so in r²SCAN the crystal would distort, unless zero-point motion or heat holds it. The ions' response holds only at a minimum. Moving the atoms along the vibration at 55i cm⁻¹ would lower the space group to C2/c or C2/m, or further, depending on how its components are combined. As calculated, the static permittivity would be 30.7 in the plane of a and b and 9.86 along c, with a mean of 23.8.", "The lowest optical vibration's kinetic energy is 98% F, and the highest one's 57% Al and 43% F.", "By site, the lowest vibration's kinetic energy is 60% F1 and 39% F2.", "The structure's symmetry forbids piezoelectricity."]}, "run_times": {"this_property": ["r²SCAN DFPT Γ-point phonons, permittivity and Born charges with their ground state (12 atoms, 75 k-points, further k-points of its own for the field's response): 39 s on 16 vCPUs (Intel Xeon)."]}}